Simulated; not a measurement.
{"formula": "InZrSe2", "space_group": "C2/m", "property": "plasma frequency and Fermi velocity", "method": {"name": "r²SCAN+rVV10", "program": "The DFT code and BoltzTraP2 26.3.1", "known_error": "In our tests on 28 metals, its plasma frequencies missed the measured ones by 13% in the median and were mostly too high, most of all in the magnets Fe and FeSn, at 1.7 and 2.6 times the measured."}, "notes": ["BoltzTraP2 interpolated the bands from 524 irreducible k-points. The sums over the Fermi surface are at 300 K, without spin–orbit coupling. The plasma frequency is Drude's, unscreened. All electrons are taken to have one mean free path λ, which isn't calculated. Correlations that make electrons heavier are left out."], "structure": {"cell": {"a": 6.426, "b": 3.666, "c": 8.87, "beta": 94.7}, "sites": [["In", "2a", 0, 0, 0], ["Zr", "2d", 0, 0.5, 0.5], ["Se", "4i", 0.1893, 0, 0.6859]], "relaxed_in": "r²SCAN+rVV10", "starting_structure": "a calculated one from the Alexandria database"}, "values": {"plasma_frequency_eV": 3.92, "rms_fermi_velocity_1e5_m_per_s": 5.61, "resistivity_times_mean_free_path_1e-16_ohm_m2": 18.6, "lowest_plasma_frequency_eV": 1.86, "highest_plasma_frequency_eV": 4.88, "resistivity_times_mean_free_path_along_best_axis_1e-16_ohm_m2": 12.5, "resistivity_times_mean_free_path_along_worst_axis_1e-16_ohm_m2": 74.7}, "ground_state": {"method": "r²SCAN+rVV10", "program": "dft", "energy_above_hull_meV_per_atom": 74, "magnetic_order": "none"}, "notes_on_the_results": {"notes": ["The plasma frequency is 4.88 eV along b, 4.35 at 2° from a and 1.86 at 2° from the normal to the ab plane, with a root mean square of 3.92. On their own k-mesh, these sums have 0.49 states per eV and atom at the Fermi level.", "The resistivity times λ is 12.5 × 10⁻¹⁶ Ω m² along b, 14.9 along a and 74.7 normal to the ab plane, with a harmonic mean of 18.6."]}, "run_times": {"this_property": ["r²SCAN+rVV10 single point with band energies (4 atoms, 432 k-points, bands at 195 k-points): 28 s on 4 vCPUs (Intel Xeon).", "r²SCAN+rVV10 single point with band energies, 2 runs (4 atoms, 432 k-points): 11 s (bands at 320 k-points) and 12 s (bands at 524 k-points) on 16 vCPUs (Intel Xeon).", "BoltzTraP2, band interpolation and Boltzmann transport, 2 runs (4 atoms, 2 bands): 3 s (195 irreducible k-points) and 3 s (524 irreducible k-points) on 4 vCPUs (AMD EPYC).", "Together these used 8.4 vCPU-minutes."]}}